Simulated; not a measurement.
{"formula": "Sc2CuSe", "space_group": "Cmcm", "property": "Bader charges", "method": {"name": "r²SCAN, with Bader's analysis of the density", "program": "our DFT code", "known_error": "In our tests on over 100 crystals, our DFT code's and VASP's mean charges of an element differed by 0.01 e in the median, and by about 0.3 e at most, in perchlorates, where our DFT code's match a calculation with all the electrons."}, "notes": ["A Bader charge is not an oxidation state: in a salt it's usually smaller, and in an alloy it also counts how the atoms share the space.", "Our own script averages the atoms' charges, and gives any maximum of the density on a bond between two like atoms of a non-metal or metalloid to those atoms.", "Electrons between the atoms, as in an electride, count as an atom's unless the density has a maximum there."], "values": {"mean_charges_e": {"Sc": 1.55, "Cu": -1.6, "Se": -1.51}, "mean_basin_volumes_Å3": {"Sc": 11.9, "Cu": 24.4, "Se": 28.1}}, "structure": {"cell": {"a": 3.73, "b": 21.272, "c": 3.852}, "sites": [["Sc", "4c", 0, 0.0648, 0.25], ["Sc", "4c", 0, 0.3253, 0.25], ["Cu", "4c", 0, 0.4602, 0.25], ["Se", "4c", 0, 0.1929, 0.25]], "relaxed_in": "r²SCAN", "starting_structure": "a calculated one from the Alexandria database"}, "ground_state": {"method": "r²SCAN", "program": "our DFT code", "energy_above_hull_meV_per_atom": 18, "magnetic_order": "none"}, "run_times": {"this_property": ["Our DFT code, r²SCAN single point with Bader charges (8 atoms, 640 k-points): 32 s on 4 vCPUs (AMD EPYC)."]}}